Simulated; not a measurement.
{"formula": "RuIrBi6", "space_group": "C2/m", "property": "electric field gradients and quadrupole couplings", "method": {"name": "r²SCAN+rVV10", "program": "dft", "known_error": "These runs use's own PAW data, which differ from the ground state's."}, "notes": ["Spin–orbit coupling is left out, which can move the gradients at and beside Ir and Bi. In our tests it moved some heavy elements' by next to nothing, and Bi's in Bi₂Se₃ by over half."], "caution": "Some of these results are doubtful; see the notes after them.", "values": {"sites": {"Ru": {"Vzz_1e21_V_per_m2": 2.55, "asymmetry": 0.28, "isotope": "101Ru", "quadrupole_coupling_size_MHz": 28.4, "highest_NQR_line_MHz": 8.39}, "Ir": {"Vzz_1e21_V_per_m2": 2.56, "asymmetry": 0.05, "isotope": "191Ir", "quadrupole_coupling_size_MHz": 50.5, "highest_NQR_line_MHz": 25.2}, "Bi1": {"Vzz_1e21_V_per_m2": -30.5, "asymmetry": 0.52, "Vzz_axis": "along b", "isotope": "209Bi", "quadrupole_coupling_size_MHz": 312, "highest_NQR_line_MHz": 50.8}, "Bi2": {"Vzz_1e21_V_per_m2": -56.7, "asymmetry": 0.52, "Vzz_axis": "along b", "isotope": "209Bi", "quadrupole_coupling_size_MHz": 579, "highest_NQR_line_MHz": 94.3}, "Bi3": {"Vzz_1e21_V_per_m2": -43.4, "asymmetry": 0.54, "Vzz_axis": "at 20° to its shortest bond (to Ru)", "isotope": "209Bi", "quadrupole_coupling_size_MHz": 443, "highest_NQR_line_MHz": 72.0}, "Bi4": {"Vzz_1e21_V_per_m2": -44.0, "asymmetry": 0.56, "Vzz_axis": "at 21° to its shortest bond (to Ru)", "isotope": "209Bi", "quadrupole_coupling_size_MHz": 449, "highest_NQR_line_MHz": 73.0}}}, "structure": {"cell": {"a": 13.631, "b": 9.671, "c": 9.663, "beta": 134.78}, "sites": [["Ru", "4e", 0.25, 0.25, 0], ["Ir", "4f", 0.25, 0.25, 0.5], ["Bi", "4i", 0.16, 0, 0.5035], ["Bi", "4i", 0.17, 0, 0.8294], ["Bi", "8j", 0.0016, 0.3423, 0.6664], ["Bi", "8j", 0.1575, 0.1657, 0.1567]], "relaxed_in": "r²SCAN+rVV10", "starting_structure": "a calculated one from the Alexandria database"}, "ground_state": {"method": "r²SCAN+rVV10", "program": "dft", "energy_above_hull_meV_per_atom": 68, "magnetic_order": "none"}, "notes_on_the_results": {"notes": ["The gradients are for atoms at rest. Vzz is the tensor's principal value of largest size. A coupling is the size of eQVzz/h, for the isotope's tabulated quadrupole moment Q (Stone, IAEA, INDC(NDS)-0833, 2021, and for Bi arXiv:2503.19488). A site's number counts its element's sites in the structure's order.", "By Löwdin's projections in the DFT code, Bi2's p orbital along the axis of Vzz holds 1.16 electrons, and the two across it 0.99 each on average; Bi3's p orbital along the axis of Vzz holds 1.14 electrons, and the two across it 1.00 each on average; Bi4's p orbital along the axis of Vzz holds 1.14 electrons, and the two across it 1.00 each on average. These counts move charge from anions to cations, so they compare only between sites with like neighbours, and to about 0.03 electron. In our tests an imbalance of under 0.2 electron followed the gradient poorly.", "The gradient at Ir is less sure than the known error says.", "At Ru and Ir, a coarser mesh of k-points may change the gradient by up to a quarter, or by 0.04 × 10²¹ V/m² where it is small.", "The remaining notes are on the crystal's structure and ground state.", "Spin–orbit coupling takes the ground state's density of states at the Fermi level from 0.89 to 0.58 per eV per atom. So large a change may come from a sharp peak, and is then unreliable."]}, "run_times": {"this_property": ["r²SCAN+rVV10 single point with electric field gradients (16 atoms, 448 k-points): 54 s on 16 vCPUs (Intel Xeon).", "r²SCAN+rVV10 single point with electric field gradients on a coarser k-mesh as a check (16 atoms, 192 k-points): 2.0 min on 4 vCPUs (Intel Xeon).", "r²SCAN+rVV10 single point (16 atoms, 192 k-points): 65 s on 16 vCPUs (Intel Xeon).", "Together these used 40 vCPU-minutes."]}}